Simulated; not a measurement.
{"formula": "La4N2Te3", "space_group": "C2/m", "property": "relaxed structure and formation energy", "method": {"name": "r²SCAN+rVV10", "program": "dft"}, "notes": ["A learned potential took the relaxation's first steps, and DFT finished it. No distortion of lower symmetry was looked for, except any that an order of spins or orbitals brings, so the crystal may be unstable against one.", "The values with spin–orbit coupling rest on a further run, with no atom moved. All the others leave it out.", "The hull is built from a list of measured and predicted phases of these elements, in the same method. Most of those were relaxed by a learned potential and then loosely by DFT, which in a few left the potential's cell as it was.", "A label such as La1 counts that element's sites, in the structure's order.", "The formation energy is relative to double hcp La, N₂ molecules and trigonal Te.", "Without spin–orbit coupling, a narrow gap in r²SCAN+rVV10 of a compound of Sb, Te, Hg or Tl can be too wide as well as too narrow.", "With spin–orbit coupling a gap in r²SCAN+rVV10 is usually too narrow, so it needn't be nearer the real one than the gap without."], "structure": {"cell": {"a": 14.354, "b": 4.306, "c": 9.781, "beta": 121.31}, "sites": [["La", "4i", 0.1255, 0, 0.4139], ["La", "4i", 0.3086, 0, 0.8628], ["N", "4i", 0.3066, 0, 0.6359], ["Te", "2a", 0, 0, 0], ["Te", "4i", 0.3863, 0, 0.2783]], "relaxed_in": "r²SCAN+rVV10", "before_relaxation": {"source": "a calculated one from the Alexandria database", "space_group": "C2/m", "cell": {"a": 14.495, "b": 4.32, "c": 9.87, "beta": 121.58}, "sites": [["La", "4i", 0.1268, 0, 0.4138], ["La", "4i", 0.3086, 0, 0.8618], ["N", "4i", 0.3058, 0, 0.6353], ["Te", "2a", 0, 0, 0], ["Te", "4i", 0.3855, 0, 0.2782]]}}, "values": {"formation_energy_eV_per_atom": -1.893, "energy_above_hull_meV_per_atom": 33, "cohesive_energy_eV_per_atom": 5.67, "band_gap_eV": 1.13, "gap_is_direct": false, "least_direct_gap_eV": 1.46, "density_g_per_cm3": 6.21, "volume_Å3_per_atom": 28.7, "magnetic_order": "none", "formation_energy_with_spin_orbit_eV_per_atom": -1.89, "band_gap_with_spin_orbit_eV": 0.99, "least_direct_gap_with_spin_orbit_eV": 1.38, "dimensions_of_bonding": 3, "is_polar": false, "nearest_neighbours_Å": {"La–N": 2.2, "La–Te": 3.19}, "neighbours": {"La1": "3 N (1 at 2.37 and 2 at 2.51 Å), 5 Te (1 at 3.47, 2 at 3.67 and 2 at 3.78 Å) and 3 La (2 at 3.74 and 1 at 3.77 Å) [LaN₃Te₅ square antiprism]", "La2": "1 N at 2.20 Å and 5 Te (2 at 3.19, 2 at 3.22 and 1 at 3.61 Å) [LaNTe₅ octahedron, uneven bonds, angles 80 to 100°]", "N": "4 La (1 at 2.20, 1 at 2.37 and 2 at 2.51 Å)", "Te1": "6 La (4 at 3.19 and 2 at 3.47 Å)", "Te2": "7 La (2 at 3.22 and 5 at 3.61 to 3.78 Å, the nearest two 84° apart)"}, "lowest_mixture_of_other_formulas": [{"formula": "La3NTe3", "space_group": "P2_1/c", "share_of_atoms": 0.778, "formation_energy_eV_per_atom": -1.882, "structure_is_by_analogy": true}, {"formula": "LaN", "space_group": "I4mm", "share_of_atoms": 0.222, "formation_energy_eV_per_atom": -1.593, "structure_is_from": "our own calculations"}], "energy_above_that_mixture_meV_per_atom": -75}, "notes_on_the_results": {"notes": ["Through its 3 N and 5 Te, La1 shares faces with 4 La, edges with 9 La, and corners with 7 La. Through its 1 N and 5 Te, La2 shares a face with 1 La, edges with 10 La, and corners with 8 La (La–Te–La 110 to 180°).", "The crystal lies 33 meV per atom above another structure of this formula, one from the Materials Project in space group Pnma. That structure has a formation energy of −1.927 eV per atom and 28.6 Å³ per atom, and is listed with 36 atoms in its primitive cell. On its own mesh of k-points, that structure's gap is 1.1 eV in r²SCAN+rVV10. The Materials Project or the COD lists a sample in that space group.", "The LaN in the mixture lies 10 meV per atom below a measured form, which is in space group Fm-3m (COD 1537959).", "No moments survive from a start with parallel spins.", "The band gap is indirect, from the zone-boundary point k = (0, 0, 0.5) to the zone-boundary point k = (1, 0, 0). The least direct gap lies at the zone-boundary point k = (1, 0, 0). Here k is in the reciprocal axes of the conventional cell."], "on_the_method": {"known_error": "On compounds with a large volume per atom in our tests, it missed measured formation enthalpies by 0.06 eV per atom and volumes by 1.7% on average. Its competing phases and elements may have used any of our builds. Put on one zero, their energies agreed within 0.13 meV per atom in nine of ten, but about one magnetic run in fifty ended in another state."}}, "run_times": {"relaxation_and_ground_state": ["The learned potential PET-MAD, first guess at the structure, which DFT may not use (9 atoms): 13 s on 4 vCPUs (AMD EPYC).", "r²SCAN+rVV10 single point, 3 runs (9 atoms): from 10 s (24 k-points) to 20 s (144 k-points) on 4 vCPUs (AMD EPYC), summing to 49 s.", "r²SCAN+rVV10 relaxation (9 atoms, 48 k-points, 6 steps): 11 s on 16 vCPUs (AMD EPYC).", "r²SCAN+rVV10 single point with band energies (9 atoms, 48 k-points, bands at 86 k-points): 10 s on 16 vCPUs (AMD EPYC).", "r²SCAN+rVV10 single point with band energies, 2 runs (9 atoms, 48 k-points): 14 s (bands at 11 k-points) and 16 s (bands at 33 k-points) on 4 vCPUs (AMD EPYC).", "r²SCAN+rVV10+SOC single point with band energies, 2 runs (9 atoms, 24 k-points): 11 s (bands at 12 k-points) and 12 s (with a search for the band edges over many further k-points) on 16 vCPUs (AMD EPYC).", "Together these used 18 vCPU-minutes."]}}